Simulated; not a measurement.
{"formula": "Tl2SrThCl8", "space_group": "Pmmm", "property": "effective masses", "method": {"name": "r²SCAN+rVV10 without spin–orbit coupling or phonons, as the bare bands' conductivity masses, averaged over each edge's carriers at 300 K", "program": "The DFT code and BoltzTraP2 26.3.1"}, "notes": ["A carrier's mass is the harmonic mean over directions.", "The distance to the next band is the least at one k-point, among the states within 0.1 eV of the edge.", "A density-of-states mass gives the effective density of states at 300 K, and can lie under the conductivity mass where a band isn't parabolic.", "Values are capped at 50 mₑ. A heavier mass is only rough, and the interpolation's noise can make it far too light.", "In reality an actinide's 5f bands are much changed by spin–orbit coupling and by correlation, which are left out, so the figures for any edge that is made of them are only a rough guide.", "Coordinates of k are in the reciprocal axes of the conventional cell.", "The remaining notes are on the crystal's structure and ground state.", "Without spin–orbit coupling, the gap in r²SCAN+rVV10 of a halide of Tl or Pb is typically about 10% too narrow."], "caution": "Some of these results are doubtful; see the notes after them.", "structure": {"cell": {"a": 4.846, "b": 7.508, "c": 9.762}, "sites": [["Tl", "2q", 0, 0, 0.2388], ["Sr", "1f", 0.5, 0.5, 0], ["Th", "1h", 0.5, 0.5, 0.5], ["Cl", "2m", 0, 0.2679, 0], ["Cl", "2n", 0, 0.2909, 0.5], ["Cl", "4v", 0.5, 0.2811, 0.2712]], "relaxed_in": "r²SCAN+rVV10", "starting_structure": "a calculated one from the Alexandria database"}, "values": {"electron_mass_mₑ": 11, "electron_masses_by_direction_mₑ": {"along a": 3.8, "along b": "over 50", "along c": "over 50"}, "electron_density_of_states_mass_mₑ": 9.5, "effective_density_of_conduction_states_at_300_K_per_cm3": 7.3e+20, "conduction_bottom_at": "zone-boundary point k = (0.5, 0, 0.5)", "distance_to_the_next_conduction_band_eV": 0.08, "hole_mass_mₑ": 1.3, "hole_masses_by_direction_mₑ": {"along b": 0.74, "along a": 1.5, "along c": 3.4}, "hole_density_of_states_mass_mₑ": 1.5, "effective_density_of_valence_states_at_300_K_per_cm3": 4.8e+19, "valence_top_at": "zone-boundary point k = (0, 0.5, 0)", "distance_to_the_next_valence_band_eV": 0.1}, "ground_state": {"method": "r²SCAN+rVV10", "program": "dft", "energy_above_hull_meV_per_atom": 70, "magnetic_order": "none"}, "notes_on_the_results": {"notes": ["Electrons, whose edge lies at the zone-boundary point k = (0.5, 0, 0.5): 3.81 mₑ along a, 50 along b and 460 along c, with a harmonic mean of 10.5. Their density-of-states mass, with all bands and valleys, is 9.49 mₑ. At the edge's own wavevector, the next band lies 0.16 eV higher. Among the states within 0.1 eV of the edge, that vertical distance falls to about 0.08 eV.", "HSE06 puts the conduction bottom at zone-boundary point k = (0, 0.5, 0), so the electrons' masses may differ from these.", "The remaining notes are on the crystal's structure and ground state.", "The crystal's relaxation began in space group P2/m with 12 atoms in the primitive cell, and ended within 0.03 Å of the higher symmetry of space group Pmmm."], "on_the_method": {"known_error": "We have no test on bands as narrow as its electrons', whose masses depend strongly on the functional, and whose real carriers often hop as small polarons."}}, "run_times": {"this_property": ["r²SCAN+rVV10 single point with band energies, 5 runs (12 atoms, 36 k-points): from 9 s (bands at 52 k-points) to 26 s (bands at 258 k-points) on 16 vCPUs (Intel Xeon), summing to 90 s.", "BoltzTraP2, band interpolation and Boltzmann transport (12 atoms, 9 bands, 563 irreducible k-points): 5 s on 4 vCPUs (AMD EPYC).", "Together these used 24 vCPU-minutes."]}}